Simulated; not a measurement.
{"formula": "Cs4Ac3BiS8", "space_group": "R-3m", "property": "electric field gradients and quadrupole couplings", "method": {"name": "r²SCAN+rVV10", "program": "dft", "known_error": "In our tests on 74 crystals, 83 quadrupole couplings of various elements lay typically 10% from the measured ones, and within 25% four times in five, though small ones can be far off."}, "notes": ["The gradients are for atoms at rest. Vzz is the tensor's principal value of largest size. A coupling is the size of eQVzz/h, for the isotope's tabulated quadrupole moment Q (Stone, IAEA, INDC(NDS)-0833, 2021, and for Bi arXiv:2503.19488). A site's number counts its element's sites in the structure's order. The gradients are calculated with harder PAW data than usual, which can change the gradients at elements other than Bi by about a tenth.", "Spin–orbit coupling is left out, which can move the gradients at and beside Bi. In our tests it moved some heavy elements' by next to nothing, and Bi's in Bi₂Se₃ by over half.", "The remaining notes are on the crystal's structure and ground state.", "Without spin–orbit coupling, the gap in r²SCAN+rVV10 of a compound of Pb, Bi or Po can be far wider than the real one, as it is in PbTe and Bi₂Te₃.", "With spin–orbit coupling a gap in r²SCAN+rVV10 is usually too narrow, so it needn't be nearer the real one than the gap without."], "structure": {"cell": {"a": 8.758, "c": 24.181}, "sites": [["Cs", "3a", 0, 0, 0], ["Cs", "9e", 0.5, 0, 0], ["Bi", "3b", 0, 0, 0.5], ["Ac", "9d", 0.5, 0, 0.5], ["S", "6c", 0, 0, 0.2323], ["S", "18h", 0.1616, 0.8384, 0.5644]], "relaxed_in": "r²SCAN+rVV10", "starting_structure": "a calculated one from the Alexandria database"}, "values": {"sites": {"Cs1": {"Vzz_1e21_V_per_m2": -9.46, "asymmetry": 0.0, "isotope": "133Cs", "quadrupole_coupling_size_MHz": 0.784, "highest_NQR_line_MHz": 0.168}, "Cs2": {"Vzz_1e21_V_per_m2": -13.3, "asymmetry": 0.18, "isotope": "133Cs", "quadrupole_coupling_size_MHz": 1.1, "highest_NQR_line_MHz": 0.235}, "Bi": {"Vzz_1e21_V_per_m2": -4.36, "asymmetry": 0.0, "Vzz_axis": "along c", "isotope": "209Bi", "quadrupole_coupling_size_MHz": 44.5, "highest_NQR_line_MHz": 7.42}, "Ac": {"Vzz_1e21_V_per_m2": 18.1, "asymmetry": 0.22}, "S1": {"Vzz_1e21_V_per_m2": 0.6, "asymmetry": 0.0, "isotope": "33S", "quadrupole_coupling_size_MHz": 1.0, "highest_NQR_line_MHz": 0.501}, "S2": {"Vzz_1e21_V_per_m2": 7.13, "asymmetry": 0.04, "isotope": "33S", "quadrupole_coupling_size_MHz": 12.0, "highest_NQR_line_MHz": 5.98}}}, "ground_state": {"method": "r²SCAN+rVV10", "program": "dft", "energy_above_hull_meV_per_atom": 7, "magnetic_order": "none"}, "notes_on_the_results": {"notes": ["By Löwdin's projections, Bi's p orbital along the axis of Vzz holds 0.70 electrons, and the two across it 0.68 each on average. These counts move charge from anions to cations, so they compare only between sites with like neighbours, and to about 0.03 electron. In our tests an imbalance of under 0.2 electron followed the gradient poorly."]}, "run_times": {"this_property": ["r²SCAN+rVV10 single point with electric field gradients (16 atoms, 108 k-points, 800 eV cutoff): 61 s on 16 vCPUs (Intel Xeon).", "r²SCAN+rVV10 single point (16 atoms, 108 k-points): 35 s on 16 vCPUs (Intel Xeon).", "Together these used 26 vCPU-minutes."]}}